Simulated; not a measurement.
{"title": "A matched pair for the selective deposition of Al₂O₃: AlCl₃, with BuSH as the inhibitor, on Cu(111) and on SiO₂", "precursor": "AlCl₃ [aluminium trichloride]", "inhibitor": "BuSH [butanethiol]", "co-reactant": "H₂O [water]", "series": ["Selective deposition: AlCl₃ [aluminium trichloride], after BuSH [butanethiol], on two surfaces. The first is each member in turn, and the second is amorphous SiO₂ with 4.1 OH per nm²", "Selective deposition: each precursor, after BuSH [butanethiol], on two surfaces. The first is bare Cu(111), and the second is amorphous SiO₂ with 4.1 OH per nm²"], "method": "Plane-wave PAW DFT, on periodic slabs. Learned potentials quenched any glass and proposed the poses and paths, and r²SCAN+rVV10 refined the lowest, so it gives the structures, bond lengths and charges. The other functionals' energies are single points on those structures, with hybrids only where the slab has a gap. A lower pose or path may exist, and only a few sorts of first reaction were searched. On a layer those were up to three sorts at what is left of the surface, and one attack on the inhibitor.", "known_errors": "Such calculations failed our test of whether they predict a measured selectivity. A kinetic rule, which we fixed beforehand, turned their energies into a call of growth on one surface, on the other, or with no selectivity. It was right for 22 of 50 published cases (44%), where always saying “no selectivity” is right for 25. Of the 25 selective cases it got 6 and had 3 backwards, and it called 9 of the other 25 selective. Where all the functionals agreed it was right for 19 of 38. On 24 further cases it got 11, as does that same guess. This tests the slabs, the energies and that rule together, and says nothing of any one energy's accuracy. The simpler comparisons of rates that are given here weren't tested themselves, and neither they nor the methods' agreement should be read as a forecast of whether or where a film grows. Each surface is one small, ideal patch, which is taken to stay as it is. A rate is that of the most reactive site that was found, however scarce, so a face with few such sites can seem as reactive as one with many. Steps, grain boundaries, dirt, later reactions, the precursor's decomposition in the gas and the growth of nuclei are left out, so a ratio of first steps' rates isn't a film's selectivity. This method's transition states missed our check against measurements: r²SCAN+rVV10 put 18 of 19, mostly of small molecules on silicon and metals, lower against the gas than experiments do, and was off by 0.38 eV on average (76% of their mean size, or 3.7 decades in a rate at 250 °C), and rev-vdW-DF2 by 0.30 eV (59%). A second check judged r²SCAN+rVV10's mean errors by pass marks that we fixed beforehand. Its measurements are mostly of small molecules, and its desorptions mostly of weakly bound ones, near 200 K. The 55 free-energy barriers to desorption from metals were 22% off, mostly too high, which passes, but is no better than guessing one value for all (rev-vdW-DF2 was 30% off, mostly too low, and misses). Without Au and Ag r²SCAN+rVV10's error is 32%, which would miss. The 31 on bare oxides and graphite were 18% off, which passes (rev-vdW-DF2 was 29% off, and misses). The 20 prefactors of desorption were 1.5 decades off, mostly too high, which only just passes, but is no better than guessing one value for all. The 16 free-energy barriers to a first reaction on metals were 26% off, mostly too low, which misses (rev-vdW-DF2 was 26% off, mostly too low, and misses). The 14 free-energy barriers to a layer's decomposition on metals were 51% off, mostly too high, which misses, and is no better than guessing one value for all (rev-vdW-DF2 was 50% off, and misses). The worst was four times too high, in a perfect layer that left its fragments no free site, and 3 more layers gave no value. The 10 chances that a precursor reacts at a collision were 4.2 decades off, too high in 8, which misses, and is no better than guessing one value for all (rev-vdW-DF2 was 4.0 decades off, too high in 8, and misses). About half of those references are our estimates from the dose that saturates a face, whereas the calculation is for its best site. The 12 chances that H₂ or CH₄ reacts at a collision with a metal were 1.6 decades off, too high in 12, which passes (rev-vdW-DF2 was 1.0 decades off, too high in 10, and passes). The 43 full layers' densities were 27% off, which misses. On metals the outcome was right for 42 of 43 molecules that react on heating, and 18 of 27 that leave whole, which misses. Another 5 of its slowest cases hadn't ended. No rate was checked for a precursor of Mo, Ru or Hf, on a native oxide, or for any precursor on a layer. The SiO₂ slab isn't in its lowest form. The values here count from the slab as it was prepared, unless they say otherwise.", "definitions": "Energies are electronic ones, in eV, with no zero-point term. A binding energy, a top and a reaction energy count from the surface and the molecule apart, and are negative where they lie lower. A reaction's top is its highest saddle, or what stands in for one, and its products may lie higher still. Its barrier is that top above the whole molecule's bound state, as it's given. No barrier was searched between that state and the gas or a path's start, so the desorption barrier is taken as the binding's size. A reaction's values are those of the site where its path was followed, and its product may lie lower at another. A table of the fastest reaction's rates takes each method's own fastest at each temperature. But on a layer each reaction's way in from the gas was followed too, and gives the top where it's the harder step. A layer's loss counts from the intact layer, with any co-reactant apart. It's that of one of the better-held molecules, so a weaker one may go sooner, and the last ones later. A method that has no value for it is given r²SCAN+rVV10's in the fates. Those and the uptakes are a freshly dosed layer's, before any co-reactant. A star marks what is bound to the surface, and ·H a molecule or ligand that has taken up a hydrogen.", "rates": {"about": "Rates are by transition-state theory, from each named method's energies on r²SCAN+rVV10's structures, with a value for each temperature. The spread is the range of the methods' logarithms. rev-vdW-DF2 and optB88-vdW are close kin, so their agreement shows little. Gases are ideal, with their translation, rigid rotation, symmetry number and spin. Calculated vibrations are r²SCAN+rVV10's harmonic ones, of the whole molecule and of the surface's light atoms that it engages. A small imaginary one counts as real, and any under 50 cm⁻¹ is raised to that. Estimated vibrations come from a rule of ours, which turns a gas's rigid motions into soft vibrations and is fitted to calculated ones, so their prefactors are only typical ones. On 919 calculated states, most of them outside that fit, it misses the free energy's thermal part by 12% on average (about 13-fold in a rate at 280 °C), and by far more with bulky ligands, so it's shifted to match a like calculated state where there is one. Every site is taken to cover 0.2 nm², to match the calculated one, to ignore its neighbours and to trap each molecule that strikes it while it's empty. Desorption follows from that by detailed balance. “At once” marks a constant over kT/h, about 10¹³ s⁻¹, where this theory fails and no spread is given. A reaction's rate is how fast an unreacted site is converted for good, if that were its only reaction. A product can fall back until its by-product leaves, or until a further step uses it up, which is assumed to take a second. Only the time that a site spends unreacted is counted, so a rate can exceed that step's. A layer's group that leaves as a molecule counts as lost only once it's in the gas. An H atom that splits off an arriving molecule on a metal is assumed not to return. The rate includes the wait for a molecule, so it can't exceed the collisions, and methods that all reach that limit may still differ on the barrier. Tunnelling, other conformers and a weakly bound molecule's free gliding are left out, so the spread isn't the whole error. These are single steps on an ideal face, and not rates of growth.", "celsius": [150, 250, 350], "pressures_Pa": {"precursor": 10, "inhibitor": 100, "co-reactant": 100}}, "surfaces": {"Cu(111)": {"is": "bare Cu(111)", "work_function_eV": {"r²SCAN+rVV10": 4.93}}, "SiO₂": {"is": "amorphous SiO₂ with 4.1 OH per nm²", "note": "This is one patch of 1.5 nm² of one glass, whose sites differ from each other and from other patches'. It has strained small rings, and hollows about 5 Å deep.", "its_form_here": "These are the values of another form of the surface, 0.02 eV below the prepared one in r²SCAN+rVV10, to which it relaxed once a molecule was taken off.", "slab's_band_edges_from_the_vacuum_eV": {"r²SCAN+rVV10": {"highest_filled": -7.92, "lowest_empty": -1.73}, "HSE06-D3(BJ)": {"highest_filled": -8.86, "lowest_empty": -1.54}}}}, "precursor_on_the_clean_surfaces": {"Cu(111)": {"cell": "0.88 nm², 64 atoms before the gas, 4×4 k-points and 510 eV", "whole_molecule": {"held_by": "3 bonds between its Al and the face's Cu and 2 bonds between its Cl and the face's Cu", "shortest_distances_Å": {"its Al to the face's Cu": 2.48, "its Cl to the face's Cu": 2.54}, "its_most_stretched_bond": "Al–Cl, by 6%", "bader_charge_of_the_bound_molecule_e": -0.02, "binding_energy_eV": {"r²SCAN+rVV10": -1.62, "rev-vdW-DF2": -1.23, "optB88-vdW": -1.27, "spread": "0.39 eV (24%)"}, "vibrations": "calculated", "desorption": {"log10_prefactor_per_second_at_250_C": 15.9, "log10_rate_constant_per_second": {"r²SCAN+rVV10": [-2.1, 1.3, 3.7], "rev-vdW-DF2": [2.4, 5.0, 6.8], "optB88-vdW": [2.0, 4.7, 6.5], "spread": [4.5, 3.7, 3.1]}}}, "fastest_reaction_by_r²SCAN+rVV10_at_250_C": {"equation": "AlCl₃ → AlCl₂* + Cl*", "doubts": ["Some of these results are doubtful; see the notes after them."], "sort": "scission of its Al–Cl bond", "lengths_at_its_top_Å": {"Al–Cl, parting": 3.51}, "bader_charge_of_the_gas's_atoms_at_its_end_e": -0.06, "reaction_energy_eV": {"r²SCAN+rVV10": -1.57, "rev-vdW-DF2": -1.11, "optB88-vdW": -1.1, "spread": "0.47 eV (30%)"}, "vibrations": "calculated", "log10_prefactor_per_second_at_250_C": 12.5, "notes_on_the_results": {"doubts": ["By r²SCAN+rVV10 at 250 °C its product mostly falls back, so its rate rests on the assumed further step, and would be higher if that is quicker, as when its parts move apart on the metal or one of them desorbs."]}}}, "SiO₂": {"cell": "1.45 nm², 101 atoms before the gas, 1×1 k-points and 540 eV", "whole_molecule": {"held_by": "1 bond between its Al and the face's O and 1 hydrogen bond between its Cl and the face's H", "shortest_distances_Å": {"its Al to the face's O": 1.85, "its Cl to the face's H": 2.28}, "its_most_stretched_bond": "Al–Cl, by 4%", "bader_charge_of_the_bound_molecule_e": 0.02, "binding_energy_eV": {"r²SCAN+rVV10": -1.88, "rev-vdW-DF2": -1.67, "optB88-vdW": -1.81, "HSE06-D3(BJ)": -1.91, "ωB97M-V": -1.79, "spread": "0.24 eV (13%)"}, "vibrations": "calculated", "desorption": {"log10_prefactor_per_second_at_250_C": 17.2, "log10_rate_constant_per_second": {"r²SCAN+rVV10": [-4.3, -0.2, 2.6], "rev-vdW-DF2": [-1.8, 1.8, 4.3], "optB88-vdW": [-3.5, 0.5, 3.1], "HSE06-D3(BJ)": [-4.7, -0.5, 2.3], "ωB97M-V": [-3.3, 0.7, 3.3], "spread": [2.9, 2.3, 2.0]}}}, "fastest_reaction_by_r²SCAN+rVV10_at_250_C": {"equation": "O–H* + AlCl₃ → O–AlCl₂* + HCl", "sort": "exchange of its Cl with the face's O–H", "lengths_at_its_top_Å": {"O–H, parting": 1.37, "H–Cl, forming": 1.43, "Al–O, forming": 1.78}, "reaction_energy_with_the_by_product_in_the_gas_eV": {"r²SCAN+rVV10": -0.86, "rev-vdW-DF2": -0.7, "optB88-vdW": -0.81, "HSE06-D3(BJ)": -0.85, "ωB97M-V": -0.87, "spread": "0.17 eV (20%)"}, "the_same_with_the_product_settled_to_a_lower_form_which_the_rates_do_not_use_eV": {"r²SCAN+rVV10": -1.38, "rev-vdW-DF2": -1.22, "optB88-vdW": -1.32, "HSE06-D3(BJ)": -1.36, "ωB97M-V": -1.35, "spread": "0.16 eV (12%)"}, "desorption_barrier_of_the_by_product_eV": {"r²SCAN+rVV10": 0.35, "rev-vdW-DF2": 0.29, "optB88-vdW": 0.31, "HSE06-D3(BJ)": 0.31, "ωB97M-V": 0.27, "spread": "0.08 eV (23%)"}, "vibrations": "calculated", "log10_prefactor_per_second_at_250_C": 11.8}}}, "inhibitor_on_the_clean_surfaces": {"Cu(111)": {"cell": "0.88 nm², 64 atoms before the gas, 4×4 k-points and 510 eV", "whole_molecule": {"held_by": "1 bond between its S and the face's Cu", "shortest_distances_Å": {"its S to the face's Cu": 2.34}, "bader_charge_of_the_bound_molecule_e": 0.05, "binding_energy_eV": {"r²SCAN+rVV10": -1.14, "rev-vdW-DF2": -0.9, "optB88-vdW": -1.0, "spread": "0.24 eV (21%)"}, "vibrations": "calculated", "desorption": {"log10_prefactor_per_second_at_250_C": 17.3, "log10_rate_constant_per_second": {"r²SCAN+rVV10": [4.6, 7.0, 8.7], "rev-vdW-DF2": [7.4, 9.3, 10.6], "optB88-vdW": [6.3, 8.4, 9.9], "spread": [2.8, 2.3, 1.9]}}}, "fastest_reaction_by_r²SCAN+rVV10_at_250_C": {"equation": "BuSH → SBu* + H*, by S–H scission", "doubts": ["Some of these results are doubtful; see the notes after them."], "sort": "scission of its S–H bond", "lengths_at_its_top_Å": {"S–H, parting": 1.67}, "bader_charge_of_the_gas's_atoms_at_its_end_e": -0.68, "vibrations": "calculated", "log10_prefactor_per_second_at_250_C": 13.1, "notes_on_the_results": {"doubts": ["Its reaction energy is that of a lower form of the product, to which no way was calculated."]}}, "other_reactions": [{"equation": "BuSH → SH* + C₄H₉*", "doubts": ["Some of these results are doubtful; see the notes after them."], "notes_on_the_results": {"doubts": ["At 250 °C its product mostly falls back.", "Its reaction energy is that of a lower form of the product, to which no way was calculated."]}}]}, "SiO₂": {"cell": "1.45 nm², 101 atoms before the gas, 1×1 k-points and 540 eV", "whole_molecule": {"held_by": "2 hydrogen bonds between its S and the face's H", "shortest_distances_Å": {"its S to the face's H": 2.17}, "bader_charge_of_the_bound_molecule_e": 0.09, "binding_energy_eV": {"r²SCAN+rVV10": -0.94, "rev-vdW-DF2": -0.9, "optB88-vdW": -1.14, "HSE06-D3(BJ)": -1.03, "ωB97M-V": -0.94, "spread": "0.24 eV (26%)"}, "vibrations": "calculated", "desorption": {"log10_prefactor_per_second_at_250_C": 17.4, "log10_rate_constant_per_second": {"r²SCAN+rVV10": [7.6, 9.5, 10.8], "rev-vdW-DF2": [8.1, 9.9, 11.1], "optB88-vdW": [5.2, 7.5, 9.1], "HSE06-D3(BJ)": [6.5, 8.6, 10.0], "ωB97M-V": [7.6, 9.5, 10.8], "spread": [2.9, 2.4, 2.0]}}}, "fastest_reaction_by_r²SCAN+rVV10_at_250_C": {"equation": "OH* + BuSH → SBu* + H₂O", "sort": "condensation of its S–H with the face's O–H group", "lengths_at_its_top_Å": {"S–H, parting": 1.68, "Si–O, parting": 1.74, "H–O, forming": 1.16, "Si–S, forming": 2.47}, "desorption_barrier_of_the_by_product_eV": {"r²SCAN+rVV10": 0.2, "rev-vdW-DF2": 0.06, "optB88-vdW": 0.13, "HSE06-D3(BJ)": 0.06, "ωB97M-V": 0.17, "spread": "0.14 eV (70%)"}, "vibrations": "calculated", "log10_prefactor_per_second_at_250_C": 11.9}, "other_reactions": [{"equation": "BuSH → SBu* + H*, by S–H scission, opening one of the face's Si–O bonds", "notes_on_the_results": {"doubts": ["At 250 °C its product mostly falls back.", "A path with a saddle 0.12 eV lower was passed over, for its poorer product or its other stages."]}}]}}, "inhibitor_layers": {"Cu(111)": {"form": "a layer of C₄H₉S from BuSH, held by S–Cu bonds (BuSH → C₄H₉S* + ½ H₂)", "molecules_in_the_cell": 9, "molecules_per_nm2": 6.1, "height_Å": 7.9, "bonds_to_the_face": {"S–Cu": {"for_each_molecule": 3.0, "mean_Å": 2.31}}, "share_of_the_face_hidden_from_above": 0.97, "widest_opening_from_above_Å": 0.4, "widest_opening_with_one_missing_Å": 2.2, "energy_of_adding_the_first_eV": {"r²SCAN+rVV10": -1.59, "rev-vdW-DF2": -1.2, "optB88-vdW": -1.23, "spread": "0.39 eV (25%)"}, "loss_by_heat": {"equation": "C₄H₉S* → C₄H₉* + S*", "doubts": ["Some of these results are doubtful; see the notes after them."], "reaction_energy_eV": {"r²SCAN+rVV10": 1.39, "rev-vdW-DF2": 1.29, "optB88-vdW": 1.25, "spread": "0.14 eV (10%)"}, "vibrations": "calculated and estimated", "log10_rate_of_crossing_its_top_per_molecule_per_second": {"r²SCAN+rVV10": [-5.1, -1.6, 0.7], "rev-vdW-DF2": [-3.7, -0.5, 1.7], "optB88-vdW": [-3.4, -0.3, 1.9], "spread": [1.7, 1.3, 1.2]}, "notes_on_the_results": {"doubts": ["By r²SCAN+rVV10 at 250 °C its product mostly falls back, so its rate of crossing is an upper limit on its decomposing by this path.", "In C₄H₉S* → C₄H₉* + S* nothing was followed to the gas. Its products lie where the path ended, which may be far above their lowest places. So the molecule may decompose nearly as fast as it crosses that top."]}}, "loss_by_H₂O": {"equation": "C₄H₉S* + H₂O → BuSH + OH*", "doubts": ["Some of these results are doubtful; see the notes after them."], "reaction_energy_with_the_by_product_in_the_gas_eV": {"r²SCAN+rVV10": 1.75, "rev-vdW-DF2": 1.65, "optB88-vdW": 1.76, "spread": "0.11 eV (6%)"}, "the_same_with_the_product_settled_to_a_lower_form_which_the_rates_do_not_use_eV": {"r²SCAN+rVV10": 1.51, "rev-vdW-DF2": 1.42, "optB88-vdW": 1.52, "spread": "0.10 eV (7%)"}, "vibrations": "calculated", "notes_on_the_results": {"doubts": ["A stretch of its way has no located saddle, and a higher one may lie there.", "This is of H₂O's binding. No bound state of the whole molecule was found."]}}}, "SiO₂": {"form": "a layer of C₄H₉S from BuSH, held by S–Si bonds, in place of some of the face's OH (BuSH + OH* → C₄H₉S* + H₂O)", "molecules_in_the_cell": 5, "molecules_per_nm2": 3.4, "height_Å": 3.5, "bonds_to_the_face": {"S–Si": {"for_each_molecule": 1.0, "mean_Å": 2.11}}, "share_of_the_face_hidden_from_above": 0.94, "widest_opening_from_above_Å": 1.6, "widest_opening_with_one_missing_Å": 2.4, "face's_protons_left_in_the_cell": {"O–H": 1}, "energy_of_adding_the_first_eV": {"r²SCAN+rVV10": 0.24, "rev-vdW-DF2": 0.19, "optB88-vdW": 0.06, "HSE06-D3(BJ)": 0.06, "ωB97M-V": 0.2, "spread": "0.18 eV (75%)"}, "notes_on_the_results": {"doubts": ["By r²SCAN+rVV10 this form wouldn't be taken up in 100 s at 100 Pa and then stay for a second, between 100 and 300 °C, so the layer may not form.", "At 200 °C, with the inhibitor at 100 Pa and what it gives off at 0.1 Pa, this layer's free energy is about 1.7 eV a cell above that of the clean face, by r²SCAN+rVV10 and a lone molecule's thermal terms. So it would fill only with more of the inhibitor, or less of that gas."]}}}, "precursor_on_a_full_layer": {"Cu(111)": {"note": "These take the layer as given, though r²SCAN+rVV10 doesn't show it to stay at 350 °C.", "cell": "1.48 nm², with 234 atoms in the slab and its layer, 2×2 k-points and a cutoff of 510 eV", "not_searched": ["The products of scission of its Al–Cl bond didn't keep their bonds as DFT relaxed them."], "whole_molecule": {"held_by": "no bond or hydrogen bond, going by distances", "shortest_distances_Å": {"its Al to an inhibitor's H": 2.07}, "height_of_its_Al_above_the_undisturbed_layer's_highest_heavy_atom_Å": 2.7, "bader_charge_of_the_bound_molecule_e": 0.0, "binding_energy_eV": {"r²SCAN+rVV10": -0.41, "rev-vdW-DF2": -0.38, "optB88-vdW": -0.52, "spread": "0.14 eV (34%)"}, "vibrations": "estimated", "desorption": {"log10_rate_constant_per_second": {"r²SCAN+rVV10": [12.5, "at once", "at once"], "rev-vdW-DF2": [12.9, "at once", "at once"], "optB88-vdW": [11.2, 12.1, 12.7], "spread": [1.7, null, null]}}}, "fastest_reaction_by_r²SCAN+rVV10_at_250_C": {"equation": "[C₄H₉S]* + AlCl₃ → Cl* + [C₄H₉S]AlCl₂, where the inhibitor's group is in square brackets", "doubts": ["Some of these results are doubtful; see the notes after them."], "sort": "an attack at the S that anchors the inhibitor, with a ligand going to the face's Cu", "lengths_at_its_top_Å": {"Al–Cl, parting": 2.2, "Al–S, forming": 3.01}, "reaction_energy_with_the_by_product_in_the_gas_eV": {"r²SCAN+rVV10": 0.71, "rev-vdW-DF2": 0.6, "optB88-vdW": 0.74, "spread": "0.14 eV (20%)"}, "vibrations": "estimated", "log10_prefactor_per_second_at_250_C": 12.7, "notes_on_the_results": {"doubts": ["The surface without what leaves was built afresh from the undisturbed layer, which gave a lower form than the search's own. No path to that form was searched."]}}}, "SiO₂": "It wasn't calculated, since this layer isn't shown to stay at any of these temperatures, by any of the methods."}, "precursor_on_a_layer_with_one_molecule_missing": {"Cu(111)": {"note": "These take the layer as given, though r²SCAN+rVV10 doesn't show it to stay at 350 °C.", "cell": "1.48 nm², with 220 atoms in the slab and its layer, 2×2 k-points and a cutoff of 510 eV", "not_searched": ["The products of scission of its Al–Cl bond didn't keep their bonds as DFT relaxed them."], "whole_molecule": {"held_by": "no bond or hydrogen bond, going by distances", "shortest_distances_Å": {"its Al to an inhibitor's H": 2.11}, "height_of_its_Al_above_the_undisturbed_layer's_highest_heavy_atom_Å": 1.0, "bader_charge_of_the_bound_molecule_e": 0.01, "binding_energy_eV": {"r²SCAN+rVV10": -0.58, "rev-vdW-DF2": -0.47, "optB88-vdW": -0.65, "spread": "0.18 eV (31%)"}, "vibrations": "estimated", "desorption": {"log10_prefactor_per_second_at_250_C": 16.1, "log10_rate_constant_per_second": {"r²SCAN+rVV10": [10.5, 11.6, 12.3], "rev-vdW-DF2": [11.7, 12.6, "at once"], "optB88-vdW": [9.6, 10.9, 11.7], "spread": [2.1, 1.7, null]}}}}, "SiO₂": "It wasn't calculated, since this layer isn't shown to stay at any of these temperatures, by any of the methods."}, "comparison": {"about": "These are calculated steps on ideal slabs, and no forecast of whether or where a film grows, even where the methods agree. A rule that we built on such steps called 22 of 50 published cases of selective deposition rightly (44%), where always saying “no selectivity” gets 25. What follows comes from the same states as the rates above. The precursor's uptake is how often an empty site gains it for at least a second. Where the bound molecule stays that long, every collision is assumed to count, less any that a calculated saddle before that state turns back. Otherwise it's the collisions times the chance of its likeliest reaction that leaves its central atom there. It has a range where a product can fall back or carry that atom off, or where the whole molecule, if it ignored its neighbours, would fill most sites but leaves within a second, as the further step that uses that state up takes a second or no time. Where r²SCAN+rVV10 has a by-product leave within that second, its calculated exit is the further step, and gives no range. By our own criterion the inhibitor stays where a lone molecule takes the layer's form within 100 s at 100 Pa, and then can't return to the gas within a second. A form that loses an H to a metal, or an acidic one to a bare metallic nitride's N or a metal's adsorbed O (whose hop to the metal is assumed), stays instead unless it's over 0.2 eV uphill in free energy, with that H adsorbed or gone as H₂ at 0.1 Pa, and always where we lack the H's energy. The layer is then taken to be complete, unless heat removes one of its molecules, or takes one over the top of a scission on a metal (other than a β hydrogen's), within a second, which may only thin it, and the precursor then has no rate. Nor has it where a form that wouldn't last crosses such a top, or loses one of two fragments other than H, sooner than it returns to the gas. Otherwise, where no form stays the surface is taken to be clean, though a few molecules may still break there, and where only another form does, whose layer wasn't calculated, the precursor has no rate. A layer is full by our own cut-off on what a further molecule gains, and a missing molecule's site is as it was before the inhibitor came. Further bonds, cross-links and reactions of a molecule's leftover ligands are left out, and only a few sorts of loss were searched. A form that has given off a by-product is assumed not to return, though on a hydroxylated oxide it might, by taking a neighbouring OH's proton.", "the_inhibitor's_fate": {"Cu(111)": {"r²SCAN+rVV10": ["stays", "stays", "may decompose"], "rev-vdW-DF2": ["stays", "stays", "may decompose"], "optB88-vdW": ["stays", "stays", "thins or decomposes"]}, "SiO₂": {"r²SCAN+rVV10": ["reacts too slowly to stay", "reacts too slowly to stay", "reacts too slowly to stay"], "rev-vdW-DF2": ["reacts too slowly to stay", "reacts too slowly to stay", "reacts too slowly to stay"], "optB88-vdW": ["reacts too slowly to stay", "reacts too slowly to stay", "reacts too slowly to stay"], "HSE06-D3(BJ)": ["reacts too slowly to stay", "reacts too slowly to stay", "reacts too slowly to stay"], "ωB97M-V": ["reacts too slowly to stay", "reacts too slowly to stay", "reacts too slowly to stay"]}}, "log10_of_the_precursor's_uptake_on_Cu(111)_over_that_on_SiO₂": {"without the inhibitor": {"r²SCAN+rVV10": [0.0, "-1.7 to 0.0", "-3.9 to 0.0"], "rev-vdW-DF2": ["-3.7 to 0.0", "-6.0 to 0.0", "-7.6 to 0.0"], "optB88-vdW": ["-3.8 to 0.0", "-6.1 to 0.0", "-7.6 to 0.0"], "spread": [3.8, 4.4, 3.7]}}, "at_250_C": {"the inhibitor": "By r²SCAN+rVV10, on Cu(111) the inhibitor stays, and on SiO₂ it reacts too slowly to stay. On Cu(111) heat breaks up a better-held molecule of the layer in very roughly 10^2 s (C₄H₉S* → C₄H₉* + S*, +1.4 eV), though its fragments lie so high, where its path ended, that they would nearly always rejoin. What that leaves can differ from the calculated gap.", "without the inhibitor": "By r²SCAN+rVV10, on Cu(111) the precursor is taken up by reacting (AlCl₃ → AlCl₂* + Cl*), at about 10^3 s⁻¹, or at about 10^4 s⁻¹ if the whole molecule, which fills most sites but leaves within a second, is used up at once. On Cu(111) that uptake is an empty site's, but most sites hold the whole molecule, and so react at about 10^0 s⁻¹. On SiO₂ the precursor binds by 1.9 eV and stays, and is assumed to be taken up at every collision, which is an upper limit, as any barrier on its way in is left out. Its calculated uptake is left undecided between the two by all 3 methods. It's over 1 s⁻¹ on both by r²SCAN+rVV10."}}, "run_times": {"about": "Measured hours of all the calculations that this pair draws on, most of which other records share. A card is a GPU.", "programs": ["dft", "dft", "PET-MAD-S 1.6.0", "simple-dftd3 1.7"], "r²SCAN+rVV10": {"core_hours": 1176.66}, "rev-vdW-DF2": {"core_hours": 236.97}, "optB88-vdW": {"core_hours": 224.89}, "HSE06-D3(BJ)": {"core_hours": 12.49, "card_hours": 0.09}, "ωB97M-V": {"core_hours": 34.19, "card_hours": 0.16}, "searches, and other runs": {"core_hours": 742.36, "card_hours": 0.21}}}